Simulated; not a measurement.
{"material": "amorphous Si₇₄Sr₂₆ oxide", "family": "silicate glasses and oxynitrides", "design": {"base": "Si", "second": "Sr", "second_percent": 26, "third": null, "third_percent": 0, "fourth": null, "fourth_percent": 0, "nitrogen": 0}, "nominal_atomic_percent": {"O": 63.5, "Si": 27.01, "Sr": 9.49}, "method": "One cell of this glass, which learned potentials quenched from the melt and DFT then relaxed. One cell's values scatter about the glass's. Springs kept the hot anions from pairing. So fast a quench leaves more disorder than a real glass has, and the composition may really crystallise or unmix. VASP then calculated the cells in r²SCAN+rVV10 at one k-point, without spin. A cell counts as relaxed if no force is over 0.15 eV/Å. A learned potential proposes how the ions follow a strain or a field, and directions in which it slides are pinned. That can leave one cell's modulus a fifth too high. The moduli are Voigt's averages, an upper bound. Neighbours are counted within 1.32 times the cation's usual distance to its three nearest anions, and their means are over the cations. The mean bond length averages each kind of bond's median. The formation energy is from the elements' crystals and molecules, whose runs had their own cutoff and k-meshes, with no correction. The electrons' responses are plain r²SCAN's. The spectrum is of independent electrons on a finer mesh, with the empty bands raised by HSE06's shift. Tauc's line is fitted where α is 30,000 to 200,000 per cm, and no gap is given where it ends well below the cells' lowest transitions. The index is at 633 nm, from ε∞ in a finite field, with that spectrum's dispersion.", "check_against_measurements": {"summary": "Against measurements on dense films and bulk glasses of oxides and oxynitrides, this method's mean error, and its root-mean-square error in a change, were: density 1% low and 5% (45 cases); Young's modulus 18% low and 21% (29 cases); index 1% high and 3% (34 cases); dielectric constant κ 3% low and 37% (76 cases); Tauc gap 13% low and 23% (31 cases, and 1 with no value). Over amorphous materials of all sorts, they were 1% high and 2% for 50 bond lengths, and 1% high and 13% for 53 coordination numbers. No formation energy or thermal conductivity was compared.", "properties": {"density": {"bar": "met", "least_change_taken_as_resolved": "12%"}, "Young's modulus": {"bar": "missed, with an error in a change of 21% (23% among films), against a bar of 11% and 64% for predicting no change", "least_change_taken_as_resolved": "26%"}, "refractive index": {"bar": "missed, with an error in a change of 4.1% among films, against a bar of 3.5% and 19% for predicting no change", "least_change_taken_as_resolved": "7%"}, "dielectric constant κ": {"bar": "missed, with an error in a change of 37% (45% among films), against a bar of 15% and 90% for predicting no change", "least_change_taken_as_resolved": "57%"}, "Tauc gap": {"bar": "missed, with an error in a change of 23%, against a bar of 9% and 39% for predicting no change", "least_change_taken_as_resolved": "26%"}, "mean bond length": {"bar": "missed, with an error in a change of 2.7% among films, against a bar of 2% and 22% for predicting no change", "least_change_taken_as_resolved": "4%"}, "mean coordination number": {"bar": "missed, with an error in a change of 13% (15% among films), against a bar of 10% and 69% for predicting no change", "least_change_taken_as_resolved": "17%"}}}, "atoms_in_the_cell": {"O": 64, "Si": 27, "Sr": 10}, "density_g_per_cm3": 3.089, "youngs_modulus_gpa": 69.175, "mean_coordination": 4.703, "mean_bond_length_angstrom": 1.997, "formation_energy_ev_per_atom": -3.078, "bulk_modulus_gpa": 42.557, "shear_modulus_gpa": 28.141, "failures": [], "structure_from_the_learned_potential": {"cubic_cell_side_angstrom": 11.35, "positions_angstrom": {"O": [[8.649, 5.487, 8.843], [7.345, 3.29, 9.461], [0.839, 8.985, 0.666], [8.278, 8.805, 7.143], [10.16, 9.33, 5.527], [0.426, 2.54, 5.227], [2.087, 8.405, 6.894], [10.512, 5.027, 4.571], [1.671, 7.247, 10.183], [3.947, 6.786, 9.225], [0.911, 10.314, 5.332], [10.622, 4.467, 7.44], [3.69, 4.601, 6.695], [7.495, 8.344, 0.963], [8.203, 9.046, 9.799], [3.869, 6.058, 4.526], [9.676, 11.339, 0.652], [4.986, 3.082, 8.399], [7.266, 11.012, 8.198], [6.419, 7.15, 10.171], [3.395, 3.33, 4.332], [5.777, 5.596, 7.928], [5.879, 9.73, 10.807], [0.313, 0.165, 10.3], [4.693, 11.257, 8.924], [1.252, 6.331, 1.745], [10.655, 7.006, 11.334], [7.044, 4.65, 3.781], [4.386, 9.247, 4.754], [7.384, 1.315, 2.839], [10.871, 4.606, 0.879], [1.557, 9.328, 3.227], [4.16, 0.512, 4.115], [3.572, 2.322, 1.563], [0.182, 7.513, 4.461], [1.573, 4.962, 5.243], [5.268, 4.761, 10.359], [0.814, 11.343, 1.603], [2.882, 2.315, 10.387], [3.96, 0.079, 0.096], [8.223, 4.818, 0.059], [3.785, 7.119, 0.503], [3.373, 9.239, 10.159], [1.116, 4.341, 9.217], [0.02, 2.176, 0.763], [5.544, 9.021, 7.89], [8.924, 7.251, 4.756], [9.45, 2.982, 2.546], [11.211, 8.958, 9.567], [9.663, 0.665, 3.941], [5.541, 11.226, 6.297], [3.084, 10.941, 6.423], [10.026, 6.913, 7.03], [5.425, 2.194, 10.976], [8.36, 2.699, 4.979], [0.657, 3.597, 2.935], [8.27, 5.041, 6.254], [6.112, 3.684, 6.033], [9.97, 6.51, 2.481], [9.941, 3.427, 9.756], [0.195, 2.059, 8.107], [10.595, 9.537, 2.949], [1.037, 10.702, 7.932], [9.797, 10.681, 8.377]], "Si": [[8.57, 4.277, 9.986], [0.596, 9.798, 2.022], [3.894, 1.719, 0.116], [5.19, 4.212, 7.232], [10.265, 6.548, 4.088], [4.5, 10.403, 10.323], [5.792, 3.269, 9.853], [11.098, 0.594, 0.44], [8.36, 9.851, 8.418], [7.496, 4.084, 5.187], [0.1, 9.192, 4.391], [5.731, 10.578, 7.777], [9.31, 8.111, 6.128], [0.386, 8.06, 10.784], [4.335, 10.771, 5.249], [3.262, 7.653, 10.469], [1.816, 9.951, 6.662], [11.194, 3.484, 8.707], [11.096, 6.153, 1.317], [3.21, 4.709, 5.059], [9.325, 5.44, 7.39], [8.701, 1.871, 3.547], [5.43, 6.123, 9.461], [7.013, 8.554, 10.813], [10.828, 3.286, 1.811], [0.434, 3.967, 4.567], [11.259, 10.516, 9.1]], "Sr": [[2.195, 4.425, 0.064], [4.462, 7.595, 6.45], [7.51, 6.027, 1.816], [1.222, 6.209, 7.6], [2.597, 1.67, 8.157], [5.363, 2.466, 3.265], [2.065, 1.413, 3.444], [8.307, 10.456, 2.272], [10.32, 0.924, 6.232], [3.165, 7.583, 2.824]]}}, "structure_relaxed_by_dft": {"cubic_cell_side_angstrom": 11.264, "positions_angstrom": {"O": [[8.594, 5.438, 8.846], [7.297, 3.21, 9.385], [0.852, 8.947, 0.619], [8.181, 8.78, 7.109], [10.057, 9.288, 5.488], [0.441, 2.53, 5.211], [2.13, 8.339, 6.764], [10.406, 4.986, 4.555], [1.633, 7.14, 10.106], [3.917, 6.702, 9.138], [0.883, 10.277, 5.276], [10.548, 4.432, 7.4], [3.672, 4.601, 6.655], [7.427, 8.285, 0.996], [8.163, 9.002, 9.761], [3.91, 5.963, 4.426], [9.611, 11.227, 0.608], [4.932, 3.024, 8.355], [7.192, 10.975, 8.194], [6.383, 7.091, 10.118], [3.369, 3.238, 4.361], [5.78, 5.52, 7.892], [5.815, 9.662, 10.734], [0.362, 0.175, 10.205], [4.61, 11.184, 8.849], [1.193, 6.362, 1.768], [10.507, 7.009, 11.247], [6.983, 4.617, 3.778], [4.427, 9.151, 4.676], [7.333, 1.313, 2.828], [10.798, 4.608, 0.841], [1.535, 9.278, 3.202], [4.196, 0.487, 3.989], [3.463, 2.338, 1.55], [0.149, 7.463, 4.444], [1.575, 4.957, 5.181], [5.244, 4.696, 10.317], [0.818, 0.02, 1.586], [2.842, 2.288, 10.275], [3.872, 0.053, 0.126], [8.133, 4.682, 0.123], [3.763, 7.002, 0.496], [3.312, 9.14, 10.075], [1.139, 4.299, 9.15], [0.011, 2.184, 0.724], [5.484, 8.96, 7.842], [8.801, 7.202, 4.755], [9.361, 3.012, 2.511], [11.148, 8.891, 9.432], [9.669, 0.685, 3.851], [5.552, 11.142, 6.22], [3.093, 10.888, 6.289], [9.94, 6.883, 7.019], [5.372, 2.137, 10.942], [8.345, 2.673, 4.961], [0.656, 3.583, 2.903], [8.187, 5.006, 6.255], [6.068, 3.596, 6.006], [9.821, 6.463, 2.47], [9.886, 3.358, 9.711], [0.195, 2.011, 8.039], [10.49, 9.457, 2.895], [1.091, 10.624, 7.849], [9.735, 10.642, 8.305]], "Si": [[8.51, 4.192, 9.952], [0.582, 9.737, 1.983], [3.812, 1.692, 0.124], [5.157, 4.156, 7.196], [10.139, 6.504, 4.072], [4.427, 10.316, 10.247], [5.75, 3.196, 9.807], [11.024, 0.601, 0.412], [8.297, 9.82, 8.386], [7.447, 4.035, 5.176], [0.077, 9.141, 4.347], [5.678, 10.519, 7.721], [9.215, 8.072, 6.11], [0.365, 8.006, 10.675], [4.364, 10.685, 5.15], [3.22, 7.553, 10.385], [1.839, 9.888, 6.561], [11.129, 3.438, 8.653], [10.963, 6.152, 1.31], [3.204, 4.658, 5.011], [9.253, 5.406, 7.382], [8.665, 1.873, 3.502], [5.402, 6.055, 9.414], [6.963, 8.5, 10.754], [10.742, 3.291, 1.772], [0.431, 3.951, 4.532], [11.21, 10.459, 8.999]], "Sr": [[2.17, 4.382, 0.103], [4.525, 7.494, 6.358], [7.363, 5.973, 1.8], [1.259, 6.166, 7.544], [2.588, 1.666, 8.042], [5.316, 2.478, 3.175], [2.026, 1.352, 3.47], [8.215, 10.373, 2.241], [10.198, 0.947, 6.18], [3.144, 7.543, 2.803]]}}, "run_times": ["melt and quench on the learned potential PET-MAD-S 1.6 (with VASP's single points, to correct its pressure), 6 runs (99 to 101 atoms): 3,252 to 3,544 s each on 4 vCPUs (Intel Xeon).", "r²SCAN+rVV10 relaxation in VASP, 6 runs (99 to 101 atoms): 324 to 1,350 s each on 16 vCPUs (AMD EPYC).", "r²SCAN response to a field in VASP, 4 runs (99 to 101 atoms): 1,413 to 1,972 s each on 16 vCPUs (AMD EPYC).", "r²SCAN response to a field in VASP (again, by damped steps, as the Born charges had missed their sum rule), 3 runs (99 to 101 atoms): 1,005 to 2,810 s each on 16 vCPUs (AMD EPYC, Intel Xeon).", "r²SCAN+rVV10 force constants in VASP, 4 runs (99 to 101 atoms): 400 to 746 s each on 16 vCPUs (AMD EPYC, Intel Xeon).", "r²SCAN+rVV10 elastic constants in VASP, 6 runs (99 to 101 atoms): 628 to 1,229 s each on 16 vCPUs (AMD EPYC, Intel Xeon).", "HSE06 levels in VASP, 4 runs (99 to 101 atoms): 130 to 223 s each on 16 vCPUs (AMD EPYC).", "r²SCAN optical spectrum in VASP, 4 runs (99 to 101 atoms): 413 to 569 s each on 16 vCPUs (AMD EPYC, Intel Xeon)."]}